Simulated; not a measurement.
{"formula": "Rb2SbB3O8", "space_group": "P2_1/c", "property": "point defect", "of": {"defect": "F on O's site", "site": ["O", "4e", 0.0479, 0.6526, 0.7068]}, "method": {"name": "HSE06 supercell at one k-point, with the atoms held where r²SCAN left them after a search in PBEsol, and corrected for its size", "program": "VASP 6.6.1, with our DFT code for the band gap and the permittivities, and pydefect 0.10.1 for the correction"}, "notes": ["VASP then ran HSE06 on three of the defect's structures and on the perfect cell, with the atoms held. Those are the states that were stable in r²SCAN or might become so, and the hybrid hasn't tested any other charge. The valence-band top is the perfect cell's highest level, moved by r²SCAN's step from its k-point to the true top, and the gap of 5.7 eV is HSE06's by our DFT code. These values leave out spin–orbit coupling, which hardly changes the ground state's gap.", "Only the nearest neighbours are listed, so longer bonds may be left out.", "The remaining notes are on the crystal's structure and ground state.", "The gap in r²SCAN is typically 20 to 30% too narrow, by our tests."], "caution": "Some of these results are doubtful; see the notes after them.", "values": {"host_band_gap_eV": 5.67, "stable_charges": [1, -1], "transition_levels": [{"charges": "+1/-1", "above_valence_band_eV": 3.64, "below_conduction_band_eV": 2.03}]}, "structure": {"cell": {"a": 5.97, "b": 11.368, "c": 11.376, "beta": 103.67}, "sites": [["Rb", "4e", 0.2103, 0.0995, 0.416], ["Rb", "4e", 0.2504, 0.0977, 0.0175], ["Sb", "4e", 0.3695, 0.6902, 0.7193], ["B", "4e", 0.0989, 0.1666, 0.7073], ["B", "4e", 0.2423, 0.7405, 0.4468], ["B", "4e", 0.3332, 0.5237, 0.2046], ["O", "4e", 0.0155, 0.736, 0.9015], ["O", "4e", 0.0479, 0.6526, 0.7068], ["O", "4e", 0.1507, 0.0499, 0.6631], ["O", "4e", 0.2907, 0.641, 0.1806], ["O", "4e", 0.3094, 0.2276, 0.7701], ["O", "4e", 0.3078, 0.6614, 0.5416], ["O", "4e", 0.4159, 0.7153, 0.8979], ["O", "4e", 0.4506, 0.5175, 0.7403]], "relaxed_in": "r²SCAN", "starting_structure": "a measured one from the Crystallography Open Database"}, "ground_state": {"method": "r²SCAN", "program": "our DFT code", "energy_above_hull_meV_per_atom": 0, "magnetic_order": "none"}, "notes_on_the_results": {"notes": ["Charges from +1 to −1 were calculated, in a supercell of 112 atoms whose images lie 11.5 Å apart. There, at one mean-value k-point, away from Γ, VASP relaxed twelve defect structures with PBEsol, and then, with r²SCAN, the best at each charge that the defect held. A relaxation stops, often at its first step in the second functional, once it is predicted to gain under 4 meV more in the first or 8 meV in the second, and that gain is counted. One that runs out of steps may have up to 50 meV left. The size correction (after Kumagai and Oba) uses a static permittivity of 6.2 to 7.1 by axis. Of three sites it is on the one that is lowest at a charge of +1, by 0.30 and 0.76 eV in PBEsol. Its other charges were started only there, and on another site its levels may differ. Of the eight sites that O has, only three were calculated.", "As the Fermi level rises through the gap, the defect's charge goes from +1 to −1. (+1/−1) lies 3.64 eV above the valence-band top and 2.03 eV below the conduction-band bottom. It takes more than one electron at once (negative U), and there the charge 0 lies 0.34 eV higher.", "Counting from the valence-band top, the study from r²SCAN's energies, in the same gap, has (+1/−1) at 3.64 eV.", "At a charge of +1, it has 1 B at 1.94 Å, 1 Sb at 1.99 Å and 1 Rb at 2.82 Å, where O had 1 B at 1.47 Å, 1 Sb at 1.94 Å and 1 Rb at 2.82 Å. At a charge of −1, it has 1 B at 1.51 Å, where O had 1 B at 1.47 Å and 1 Sb at 1.94 Å (of which 1 Sb is now 2.63 Å away), and lies 0.9 Å off the site, and one O atom has moved 0.8 Å away from the defect's site.", "At a charge of −1, HSE06 leaves a force of 0.8 eV/Å, net of any in the perfect cell, on an atom, so that state might gain up to some tenths of an eV by relaxing.", "HSE06 often makes so wide a gap too narrow, by a few tenths of an eV or, in the widest, by over 2 eV, so levels may lie further from one edge or both than is given, and one just inside the true gap may be missed."], "on_the_method": {"known_error": "Twenty donors' levels were 0.13 eV from measured ones on average, but the eight deeper than 0.1 eV were 0.3 off and the worst 1.2."}}, "run_times": {"this_property": ["Our DFT code, r²SCAN single point (56 atoms, 16 k-points): 12 s on 16 vCPUs (Intel Xeon).", "Our DFT code, HSE06 single point with band energies (56 atoms, 8 k-points, bands at 1 k-point): 4.4 min on 32 vCPUs (Intel Xeon).", "Our DFT code, r²SCAN single point with band energies (56 atoms, 36 k-points, bands at 4 k-points): 16 s on 16 vCPUs (Intel Xeon).", "Our DFT code, r²SCAN DFPT Γ-point phonons, permittivity and Born charges with their ground state (56 atoms, 16 k-points, further k-points of its own for the field's response): 2.1 min on 16 vCPUs (AMD EPYC).", "pydefect, finite-size charge corrections, 13 runs: 2 to 3 s each on 4 vCPUs, summing to 30 s.", "Its runs, timed or not, include those on the perfect crystal, and the semilocal search for the defect's structures."]}}